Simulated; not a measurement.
{"material": "monolayer InSe on Ta(111)", "family": "contacts to monolayer semiconductors", "design": {"channel": "InSe", "contact": "Ta", "face": "(111)"}, "system": "monolayer InSe on Ta(111)", "channel": "InSe", "contact": "Ta", "contact_structure": "bcc", "contact_face": "(111)", "method": "One unstrained sheet on a slab of the contact, relaxed in r²SCAN+rVV10 by our DFT code, with 0.1 eV of Gaussian smearing, from a structure that the learned potential PET-MAD had chosen and relaxed. The free sheet's HSE06 band edges, with spin–orbit shifts from r²SCAN in VASP, are placed by the electrostatic potential at the sheet's innermost atoms. The values are the cells' weighted mean.", "check_against_measurements": {"summary": "Against published spectra of 18 monolayers on clean conductors (such as those of Bruix et al.), hole barriers were 0.20 eV off (root mean square, and 0.64 at worst), and the change from one channel to another 0.13 eV off, while three monolayer transistors' electron barriers (Xing et al. and Liu et al.) were 0.16 to 0.63 eV under the calculated ones. The change from one contact to another is much less sure: in those spectra it was 0.23 eV off, no better than predicting no change (0.20), and in devices, mostly of thicker flakes that were calculated as one sheet, it was 0.34 eV off against 0.42, a gain that rests on one laboratory's series, with only 5 of 14 large calculated changes measured at half their size or more. One more measured contact gave no result, as its relaxation didn't settle. A later comparison, with one spectrum each of MoSSe, WSSe, PtTe₂, phosphorene, arsenene and PbI₂ (such as that of Sakano et al.), was worse: their hole barriers were 0.38 eV off (0.73 for phosphorene), and a change of channel 0.41 eV, against 0.73 for predicting none. Beyond those, only the dichalcogenides of Mo and W, PtSe₂, InSe and GaSe were compared. The other properties, the metallic compounds and most of the other contacts weren't.", "properties": {"electron barrier": {"bar": "missed, with an error of 0.23 eV in a change of contact in spectra, against 0.20 for predicting no change, though it met the bar in devices and, over all the spectra, for a change of channel", "least_change_taken_as_resolved": "0.45 eV"}, "hole barrier": {"bar": "missed, with an error of 0.23 eV in a change of contact in spectra, against 0.20 for predicting no change, though it met the bar in devices and, over all the spectra, for a change of channel", "least_change_taken_as_resolved": "0.45 eV"}}, "failed": {"a barrier's change between two contacts, against spectra": "an error in a change of 0.23 eV, against a bar of 0.40 and 0.20 for predicting no change, though it beat that against devices"}}, "limits": "This is an ideal, clean and static contact to an undoped sheet, unlike a metal that is evaporated straight onto one. The free sheet's edges are moved rigidly, which leaves out the contact's screening of the gap and the mixing of their states. Barriers read from transistors can be far lower. Only pure Fe, Co and Ni have spin, and no charge density wave is looked for, though a contact's free top layer can relax into one. The sheet can shift one thin slab's work function by up to about 0.3 eV.", "caution": "Some of these results are doubtful; see the notes after them.", "definitions": "The electron barrier is the sheet's conduction edge less the Fermi level, and the hole barrier the Fermi level less its valence edge. The spacing is between the two facing planes of atoms. The work of separation parts the two without letting either relax.", "free_sheet": {"structure": "GaSe type", "lattice_A": [4.007, 4.007], "ionisation_energy_eV": 6.473, "electron_affinity_eV": 4.061}, "values": {"electron_barrier_eV": 1.103, "hole_barrier_eV": 1.309, "work_function_of_slab_underside_eV": 3.85, "vacuum_level_change_on_adding_sheet_eV": 1.521, "rigid_work_of_separation_J_per_m2": 5.498, "spacing_between_outer_planes_A": 1.099}, "cells": [{"contact_thickness": "8 planes", "contact_strains": [-0.0073, -0.0073], "area_A2": 55.62, "weight": 0.5, "values": {"electron_barrier_eV": 0.96, "hole_barrier_eV": 1.452, "work_function_of_slab_underside_eV": 3.871, "vacuum_level_change_on_adding_sheet_eV": 1.361, "rigid_work_of_separation_J_per_m2": 5.427, "spacing_between_outer_planes_A": 0.968}, "largest_force_eV_per_A": 0.04, "structure_from_learned_potential": {"cell_A": [[8.014, 0.0, 0.0], [-4.007, 6.941, 0.0], [0.0, 0.0, 27.385]], "symbols": ["In", "In", "Se", "Se", "In", "In", "Se", "Se", "In", "In", "Se", "Se", "In", "In", "Se", "Se", "Ta", "Ta", "Ta", "Ta", "Ta", "Ta", "Ta", "Ta", "Ta", "Ta", "Ta", "Ta", "Ta", "Ta", "Ta", "Ta", "Ta", "Ta", "Ta", "Ta", "Ta", "Ta", "Ta", "Ta"], "positions_A": [[-0.212, 0.366, 19.054], [-0.207, 0.498, 16.253], [-0.253, 2.756, 20.142], [1.225, 2.552, 14.039], [-2.08, 3.822, 18.491], [-1.893, 3.488, 15.544], [-2.11, 6.048, 20.012], [-1.518, 6.573, 14.796], [3.934, 0.39, 19.0], [4.291, 1.184, 16.337], [3.899, 2.86, 19.968], [3.674, 4.688, 14.983], [1.754, 3.934, 18.863], [1.063, 4.841, 16.268], [1.829, 6.168, 20.385], [1.658, 7.122, 13.999], [0.148, 0.008, 13.484], [3.971, 2.256, 13.542], [-0.074, 4.732, 13.496], [2.672, 4.631, 12.546], [2.686, 0.012, 12.31], [-1.336, 2.368, 12.618], [1.336, 2.314, 11.484], [5.343, 4.627, 11.484], [5.343, 0.0, 11.484], [8.014, 0.0, 10.586], [4.007, 2.314, 10.586], [0.0, 4.627, 10.586], [2.671, 4.627, 9.634], [2.671, 0.0, 9.634], [-1.336, 2.314, 9.634], [1.336, 2.314, 8.514], [-2.671, 4.627, 8.514], [5.343, 0.0, 8.514], [8.014, 0.0, 7.78], [4.007, 2.314, 7.78], [0.0, 4.627, 7.78], [2.671, 4.627, 7.0], [2.671, 0.0, 7.0], [6.679, 2.314, 7.0]]}, "structure_after_dft": {"cell_A": [[8.014, 0.0, 0.0], [-4.007, 6.941, 0.0], [0.0, 0.0, 27.385]], "symbols": ["In", "In", "Se", "Se", "In", "In", "Se", "Se", "In", "In", "Se", "Se", "In", "In", "Se", "Se", "Ta", "Ta", "Ta", "Ta", "Ta", "Ta", "Ta", "Ta", "Ta", "Ta", "Ta", "Ta", "Ta", "Ta", "Ta", "Ta", "Ta", "Ta", "Ta", "Ta", "Ta", "Ta", "Ta", "Ta"], "positions_A": [[0.23, -0.273, 19.033], [-0.217, 0.293, 16.357], [0.17, 2.138, 20.07], [1.2, 2.319, 14.018], [-1.726, 3.179, 18.478], [-1.839, 3.175, 15.494], [-1.623, 5.465, 19.85], [-1.748, 6.188, 14.938], [4.431, -0.303, 18.586], [3.564, 1.392, 16.308], [4.296, 2.08, 19.857], [3.476, 4.611, 14.951], [2.172, 3.177, 18.665], [0.966, 4.534, 16.32], [2.227, 5.441, 20.154], [1.386, 7.074, 14.019], [0.018, -0.041, 13.538], [4.031, 2.409, 13.503], [-0.065, 4.654, 13.5], [2.654, 4.642, 12.493], [2.675, 0.029, 12.503], [-1.348, 2.339, 12.615], [1.336, 2.314, 11.485], [5.343, 4.627, 11.485], [5.343, 0.0, 11.485], [8.014, 0.0, 10.623], [4.007, 2.314, 10.623], [0.0, 4.627, 10.623], [2.671, 4.627, 9.708], [2.671, 0.0, 9.708], [-1.336, 2.314, 9.708], [1.336, 2.314, 8.58], [-2.671, 4.627, 8.58], [5.343, 0.0, 8.58], [8.014, 0.0, 7.802], [4.007, 2.314, 7.802], [0.0, 4.627, 7.802], [2.671, 4.627, 7.084], [2.671, 0.0, 7.084], [6.679, 2.314, 7.084]]}}, {"contact_thickness": "9 planes", "contact_strains": [-0.0073, -0.0073], "area_A2": 55.62, "weight": 0.5, "values": {"electron_barrier_eV": 1.245, "hole_barrier_eV": 1.167, "work_function_of_slab_underside_eV": 3.83, "vacuum_level_change_on_adding_sheet_eV": 1.681, "rigid_work_of_separation_J_per_m2": 5.569, "spacing_between_outer_planes_A": 1.23}, "largest_force_eV_per_A": 0.04, "structure_from_learned_potential": {"cell_A": [[8.014, 0.0, 0.0], [-4.007, 6.941, 0.0], [0.0, 0.0, 28.496]], "symbols": ["In", "In", "Se", "Se", "In", "In", "Se", "Se", "In", "In", "Se", "Se", "In", "In", "Se", "Se", "Ta", "Ta", "Ta", "Ta", "Ta", "Ta", "Ta", "Ta", "Ta", "Ta", "Ta", "Ta", "Ta", "Ta", "Ta", "Ta", "Ta", "Ta", "Ta", "Ta", "Ta", "Ta", "Ta", "Ta", "Ta", "Ta", "Ta"], "positions_A": [[3.807, 2.41, 20.082], [4.201, 1.885, 17.345], [3.912, 4.777, 21.266], [3.766, 4.65, 15.917], [1.767, 5.887, 20.295], [1.743, 5.586, 17.491], [1.751, 8.188, 21.496], [1.152, 6.901, 14.928], [7.726, 2.199, 19.924], [7.255, 1.421, 17.184], [7.613, 4.637, 21.014], [7.497, 4.264, 16.88], [5.727, 6.058, 19.712], [6.003, 6.61, 16.804], [5.783, 8.198, 21.314], [5.412, 9.294, 14.926], [0.029, 0.018, 14.557], [4.074, 2.392, 14.448], [-0.168, 4.597, 14.352], [2.621, 4.651, 13.5], [2.636, 0.049, 13.557], [-1.338, 2.264, 13.45], [1.336, 2.314, 12.428], [5.343, 4.627, 12.428], [5.343, 0.0, 12.428], [8.014, 0.0, 11.572], [4.007, 2.314, 11.572], [0.0, 4.627, 11.572], [2.671, 4.627, 10.574], [2.671, 0.0, 10.574], [-1.336, 2.314, 10.574], [1.336, 2.314, 9.621], [-2.671, 4.627, 9.621], [5.343, 0.0, 9.621], [8.014, 0.0, 8.531], [4.007, 2.314, 8.531], [0.0, 4.627, 8.531], [2.671, 4.627, 7.772], [2.671, 0.0, 7.772], [6.679, 2.314, 7.772], [1.336, 2.314, 7.0], [-2.671, 4.627, 7.0], [5.343, 0.0, 7.0]]}, "structure_after_dft": {"cell_A": [[8.014, 0.0, 0.0], [-4.007, 6.941, 0.0], [0.0, 0.0, 28.496]], "symbols": ["In", "In", "Se", "Se", "In", "In", "Se", "Se", "In", "In", "Se", "Se", "In", "In", "Se", "Se", "Ta", "Ta", "Ta", "Ta", "Ta", "Ta", "Ta", "Ta", "Ta", "Ta", "Ta", "Ta", "Ta", "Ta", "Ta", "Ta", "Ta", "Ta", "Ta", "Ta", "Ta", "Ta", "Ta", "Ta", "Ta", "Ta", "Ta"], "positions_A": [[3.865, 2.722, 20.236], [3.799, 2.116, 17.53], [3.861, 5.114, 21.217], [3.65, 4.589, 15.862], [1.966, 6.29, 19.71], [3.606, 7.44, 17.628], [1.909, 8.465, 21.304], [1.44, 7.075, 15.021], [7.862, 2.56, 19.782], [6.293, 2.978, 16.386], [7.83, 5.076, 20.67], [8.041, 4.845, 17.036], [5.699, 6.379, 19.728], [6.316, 6.791, 16.494], [5.81, 8.509, 21.351], [5.188, 9.307, 15.001], [0.045, -0.045, 14.541], [4.02, 2.298, 14.517], [-0.069, 4.7, 14.442], [2.624, 4.62, 13.486], [2.657, 0.015, 13.497], [-1.336, 2.315, 13.53], [1.336, 2.314, 12.493], [5.343, 4.627, 12.493], [5.343, 0.0, 12.493], [8.014, 0.0, 11.565], [4.007, 2.314, 11.565], [0.0, 4.627, 11.565], [2.671, 4.627, 10.624], [2.671, 0.0, 10.624], [-1.336, 2.314, 10.624], [1.336, 2.314, 9.714], [-2.671, 4.627, 9.714], [5.343, 0.0, 9.714], [8.014, 0.0, 8.618], [4.007, 2.314, 8.618], [0.0, 4.627, 8.618], [2.671, 4.627, 7.835], [2.671, 0.0, 7.835], [6.679, 2.314, 7.835], [1.336, 2.314, 7.095], [-2.671, 4.627, 7.095], [5.343, 0.0, 7.095]]}}], "notes_on_the_results": {"notes": ["in the first cell, the atoms of the sheet's lowest plane lie from 0.50 to 1.44 Å over the contact's top plane, and the barriers are means over places that differ by up to 0.13 eV", "in the second cell, the atoms of the sheet's lowest plane lie from 0.50 to 2.54 Å over the contact's top plane, and the barriers are means over places that differ by up to 0.11 eV", "a bond in the sheet has changed by over 10%, so the barriers only say where the free sheet's edges would lie"]}, "run_times": ["starting structure from the learned potential PET-MAD, 2 runs (40 to 43 atoms): 47 to 48 s each on 16 vCPUs (AMD EPYC).", "r²SCAN+rVV10 relaxation in our DFT code, 3 runs (40 to 43 atoms): 592 to 884 s each on 16 vCPUs (AMD EPYC).", "r²SCAN+rVV10 single point in our DFT code, 2 runs (40 to 43 atoms): 101 to 108 s each on 16 vCPUs (AMD EPYC).", "r²SCAN+rVV10 single points on the whole and its two parts in our DFT code, 2 runs (40 to 43 atoms): 101 to 139 s each on 16 vCPUs (AMD EPYC)."]}